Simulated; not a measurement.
{"formula": "RuSbAs", "space_group": "Pmn2_1", "property": "spin–orbit splittings at the band edges", "method": {"name": "r²SCAN with spin–orbit coupling", "program": "dft", "known_error": "In our tests on 11 semiconductors with no atom heavier than tellurium, r²SCAN's split-off energies were typically 5% under the measured ones (in Carrier and Wei, arXiv:cond-mat/0403409), while its gaps are usually too narrow, and its spin splittings have had only one test against measurement (Sakano et al., arXiv:1205.3005)."}, "notes": ["The bands, and so the gap, were made self-consistent with spin–orbit coupling, with no atom moved.", "Coordinates of k are in the reciprocal axes of the conventional cell."], "caution": "The crystal's structure or ground state is in some doubt; see the notes after the results.", "values": {"r²SCAN_gap_without_the_coupling_eV": 0.18, "r²SCAN_gap_with_the_coupling_eV": 0.13, "valence_top_at": "near k = (0.19, 0.4, 0)", "conduction_bottom_at": "near k = (0.27, 0, 0)", "valence_spin_splitting_meV": 57, "conduction_spin_splitting_meV": 52}, "structure": {"cell": {"a": 3.114, "b": 6.466, "c": 5.705}, "sites": [["Ru", "2a", 0, 0.2333, 0], ["Sb", "2a", 0, 0.616, 0.1622], ["As", "2a", 0, 0.8903, 0.8082]], "relaxed_in": "r²SCAN", "starting_structure": "a calculated one from the Open Quantum Materials Database"}, "ground_state": {"method": "r²SCAN", "program": "dft", "energy_above_hull_meV_per_atom": 27, "magnetic_order": "none"}, "notes_on_the_results": {"notes": ["Without the coupling, neither edge is a threefold level that lies clear of the other bands, so no split-off energy is given.", "Spins at the valence edge: the band's two branches lie 57 meV apart. The edge is a valley away from the k-points at which time reversal makes them meet, so it has no linear coefficient.", "Spins at the conduction edge: the band's two branches lie 52 meV apart, with their spins along [0 1 0]. The edge is a valley away from the k-points at which time reversal makes them meet, so it has no linear coefficient.", "The remaining notes are on the crystal's structure and ground state.", "In r²SCAN, a gap as narrow as this crystal's is often half the real one, or less."]}, "run_times": {"this_property": ["r²SCAN+SOC single point with band energies (6 atoms, 144 k-points, with a search for the band edges over many further k-points): 37 s on 16 vCPUs (Intel Xeon)."]}}